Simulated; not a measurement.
{"series": "CCCHCO*, on the clean faces of conductors", "what_changes": "the face", "about": "These values are gathered from the members' own records, and the series may have further members that aren't given here. A pair of members is compared in the methods that have both. The methods disagree on it if two put it in opposite orders, each by more than any stated margin, and it's otherwise too close to tell if one is within that margin. Signs are counted likewise. A percentage is null where the mean size is within the margin. Agreement between methods doesn't show that they're right.", "quantities": [{"quantity": "the energy of 4 CH4(g) + H2O(g) → CCCHCO* + 8.5 H2(g), in eV", "methods_and_checks": ["Plane-wave PAW DFT. rev-vdW-DF2 made the structures and vibrations, from starts that learned potentials proposed, and r²SCAN+rVV10, optB88-vdW and RPBE are single points on those structures. optB88-vdW is close kin to rev-vdW-DF2, so their agreement shows little, and RPBE has no dispersion, so it binds large fragments too weakly. A star marks what is adsorbed. Each fragment is alone in its cell on a clean face, where a film that grows is crowded and rough. Energies are electronic, with no zero-point energy unless they say so. Against 9 binding energies of H, O and small molecules on Ru, Rh and Ir, derived from measurements, the mean absolute error was 0.33 eV (29% of the mean size) in rev-vdW-DF2, 0.49 (43%) in r²SCAN+rVV10, 0.33 (29%) in optB88-vdW and 0.29 (25%) in RPBE. In rev-vdW-DF2, all of them were too strong. RPBE's error is mostly that of NH₃ and two alkanes, which it binds too weakly or not at all. In rev-vdW-DF2, 7 differences between them of over 0.2 eV (0.61 on average) were 25% off, and 100% had the right sign. So rev-vdW-DF2 missed our pass mark (0.2 eV and 25%, with differences under 50% off and 85% right in sign). Trends between faces are barely tested. No measured case had a halogen, a precursor or a large ligand, or was on Mo or a compound."], "members": [{"member": "Co(0001)", "note": "It changes the cell's moment by -2.9 μB in rev-vdW-DF2, but by -0.8 in r²SCAN+rVV10, so their magnetic states may differ.", "rev-vdW-DF2": 5.54, "r²SCAN+rVV10": 6.53, "optB88-vdW": 5.61, "RPBE": 7.35}, {"member": "CoSi₂(111)", "rev-vdW-DF2": 6.56, "r²SCAN+rVV10": 7.19, "optB88-vdW": 6.5, "RPBE": 7.92}, {"member": "Cu(111)", "rev-vdW-DF2": 7.61, "r²SCAN+rVV10": 7.95, "optB88-vdW": 7.55, "RPBE": 9.09}, {"member": "Ir(100)", "rev-vdW-DF2": 4.57, "r²SCAN+rVV10": 5.05, "optB88-vdW": 4.65, "RPBE": 6.02}, {"member": "Mo(110)", "rev-vdW-DF2": 3.4, "r²SCAN+rVV10": 3.87, "optB88-vdW": 3.46, "RPBE": 5.0}, {"member": "Rh(100)", "rev-vdW-DF2": 4.79, "r²SCAN+rVV10": 5.23, "optB88-vdW": 4.87, "RPBE": 6.35}, {"member": "Ru(10-11)", "rev-vdW-DF2": 4.18, "r²SCAN+rVV10": 4.64, "optB88-vdW": 4.29, "RPBE": 5.88}, {"member": "W(110)", "rev-vdW-DF2": 3.06, "r²SCAN+rVV10": 3.41, "optB88-vdW": 3.17, "RPBE": 4.61}], "agreement": {"margin": 0.05, "all methods but RPBE": {"on_each_member's_sign": {"agree": 8, "disagree": 0}, "on_each_pair's_order": {"agree": 28, "disagree": 0}}, "all methods": {"on_each_member's_sign": {"agree": 8, "disagree": 0}, "on_each_pair's_order": {"agree": 28, "disagree": 0}}, "r²SCAN+rVV10 against rev-vdW-DF2": {"on_each_member's_sign": {"agree": 8, "disagree": 0}, "on_each_pair's_order": {"agree": 28, "disagree": 0}, "mean_difference": 0.52, "mean_absolute_difference_as_percent_of_the_mean_size": 10.5, "mean_absolute_difference_in_changes_between_members_as_percent_of_their_mean_size": 11.7}, "optB88-vdW against rev-vdW-DF2": {"on_each_member's_sign": {"agree": 8, "disagree": 0}, "on_each_pair's_order": {"agree": 28, "disagree": 0}, "mean_difference": 0.0488, "mean_absolute_difference_as_percent_of_the_mean_size": 1.6, "mean_absolute_difference_in_changes_between_members_as_percent_of_their_mean_size": 4.1}, "RPBE against rev-vdW-DF2": {"on_each_member's_sign": {"agree": 8, "disagree": 0}, "on_each_pair's_order": {"agree": 28, "disagree": 0}, "mean_difference": 1.56, "mean_absolute_difference_as_percent_of_the_mean_size": 31.5, "mean_absolute_difference_in_changes_between_members_as_percent_of_their_mean_size": 9.2}}}]}